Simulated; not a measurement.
{"formula": "CoRhSn4", "space_group": "C2/c", "property": "Bader charges", "method": {"name": "r²SCAN, with Bader's analysis of the density", "program": "our DFT code", "known_error": "In our tests on over 100 crystals, our DFT code's and VASP's mean charges of an element differed by 0.01 e in the median, and by about 0.3 e at most, in perchlorates, where our DFT code's match a calculation with all the electrons."}, "notes": ["Sites are numbered by element in the order of the structure's list, and are given only where an element's atoms differ by 0.05 e or more.", "A Bader charge is not an oxidation state: in a salt it's usually smaller, and in an alloy it also counts how the atoms share the space.", "Our own script averages the atoms' charges, and gives any maximum of the density on a bond between two like atoms of a non-metal or metalloid to those atoms.", "Electrons between the atoms, as in an electride, count as an atom's unless the density has a maximum there.", "The values leave out spin–orbit coupling.", "The remaining notes are on the crystal's structure and ground state.", "r²SCAN puts the magnetic metals Cr, Fe and Co too low in energy beside many of their compounds, so one that has been made can seem unstable, most of all where that element is among its competing phases. r²SCAN puts grey tin, the reference for Sn, about 0.1 eV per atom too far below white tin, the metal (against the real difference in Mehl et al., arXiv:2010.07168). So a metal's formation energy can be about 0.1 eV too high for each Sn atom, as our fit to measured intermetallics also finds, with a wide scatter. That changes its energy above the hull only where elemental Sn is a competing phase."], "caution": "The crystal's structure or ground state is in some doubt; see the notes after the results.", "values": {"mean_charges_e": {"Co": -0.46, "Rh": -0.86, "Sn": 0.33}, "charges_of_unlike_sites_e": {"Sn1": 0.36, "Sn2": 0.3}, "mean_basin_volumes_Å3": {"Co": 15.4, "Rh": 19.4, "Sn": 23.2}}, "structure": {"cell": {"a": 8.396, "b": 14.299, "c": 5.77, "beta": 132.58}, "sites": [["Co", "4e", 0, 0.2039, 0.25], ["Rh", "4e", 0, 0.5308, 0.25], ["Sn", "8f", 0.1601, 0.3335, 0.6509], ["Sn", "8f", 0.1729, 0.0691, 0.6465]], "relaxed_in": "r²SCAN", "starting_structure": "a calculated one from the Alexandria database"}, "ground_state": {"method": "r²SCAN", "program": "our DFT code", "energy_above_hull_meV_per_atom": 137, "magnetic_order": "antiferromagnetic"}, "notes_on_the_results": {"notes": ["The remaining notes are on the crystal's structure and ground state.", "DFT often gives a metal weak moments that the real one lacks, so this one's may not be real."]}, "run_times": {"this_property": ["Our DFT code, r²SCAN single point with Bader charges (24 atoms, 180 k-points, spin-polarised): 4.3 min on 16 vCPUs (Intel Xeon)."]}}